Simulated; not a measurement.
{"formula": "AuTi5N4", "space_group": "R-3m", "property": "plasma frequency and Fermi velocity", "method": {"name": "r²SCAN", "program": "The DFT code and BoltzTraP2 26.3.1", "known_error": "In our tests on 28 metals, its plasma frequencies missed the measured ones by 13% in the median and were mostly too high, most of all in the magnets Fe and FeSn, at 1.7 and 2.6 times the measured."}, "notes": ["BoltzTraP2 interpolated the bands from 1500 irreducible k-points. The sums over the Fermi surface are at 300 K, without spin–orbit coupling. The plasma frequency is Drude's, unscreened. All electrons are taken to have one mean free path λ, which isn't calculated. Correlations that make electrons heavier are left out."], "structure": {"cell": {"a": 3.008, "c": 42.216}, "sites": [["Au", "3a", 0, 0, 0], ["Ti", "3b", 0, 0, 0.5], ["Ti", "6c", 0, 0, 0.1086], ["Ti", "6c", 0, 0, 0.28], ["N", "6c", 0, 0, 0.1953], ["N", "6c", 0, 0, 0.4128]], "relaxed_in": "r²SCAN", "starting_structure": "a calculated one, made by putting other elements into a structure from the Materials Project or the Crystallography Open Database and relaxing it with the learned potential PET-OMat"}, "values": {"plasma_frequency_eV": 3.85, "rms_fermi_velocity_1e5_m_per_s": 3.1, "resistivity_times_mean_free_path_1e-16_ohm_m2": 11.9, "lowest_plasma_frequency_eV": 2.73, "highest_plasma_frequency_eV": 4.3, "resistivity_times_mean_free_path_along_best_axis_1e-16_ohm_m2": 9.58, "resistivity_times_mean_free_path_along_worst_axis_1e-16_ohm_m2": 23.6}, "ground_state": {"method": "r²SCAN", "program": "dft", "energy_above_hull_meV_per_atom": 30, "magnetic_order": "none"}, "notes_on_the_results": {"notes": ["The plasma frequency is 4.30 eV in the ab plane and 2.73 along c, with a root mean square of 3.85. On their own k-mesh, these sums have 0.65 states per eV and atom at the Fermi level.", "The resistivity times λ is 9.58 × 10⁻¹⁶ Ω m² in the ab plane and 23.6 along c, with a harmonic mean of 11.9."]}, "run_times": {"this_property": ["r²SCAN single point with band energies (10 atoms, 484 k-points, bands at 72 k-points): 19 s on 4 vCPUs (AMD EPYC).", "r²SCAN single point with band energies, 6 runs (10 atoms, 484 k-points): from 8 s (bands at 196 k-points) to 28 s (bands at 1,500 k-points) on 16 vCPUs (AMD EPYC), summing to 88 s.", "BoltzTraP2, band interpolation and Boltzmann transport, 4 runs (10 atoms, 6 bands): from 4 s (72 irreducible k-points) to 17 s (1,500 irreducible k-points) on 4 vCPUs (AMD EPYC), summing to 30 s.", "Together these used 27 vCPU-minutes."]}}